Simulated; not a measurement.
{"material": "amorphous Sb₃₅Ge₂₅Se₄₀", "family": "selector and phase-change alloys", "design": {"base": "Ge", "second": "Sb", "second_percent": 35, "third": "Se", "third_percent": 40, "fourth": null, "fourth_percent": 0}, "nominal_atomic_percent": {"Ge": 25.0, "Sb": 35.0, "Se": 40.0}, "method": "A learned potential (a NEP) cooled 6 melts of about 100 atoms (starting temperature 1200 K) at 0.7 K/ps, under 0.3 GPa, and another, PET-MAD, annealed them. r²SCAN+rVV10 then relaxed each glass's atoms and volume at 0 K. The melts were cooled under a load, which was chosen to bring six trial glasses near their measured densities. So fast a quench leaves more disorder than a real glass has, and the composition may really crystallise or unmix. The cells were relaxed in r²SCAN+rVV10 at one k-point, without spin, first by VASP and then more tightly by our DFT code, which moved a cell's atoms by up to 0.57 Å. The density, the neighbours, the spectrum and HSE06's levels are our DFT code's, of the cells as it left them. The moduli, the formation energy and any dielectric constant are VASP's, of the cells as VASP had left them. A cell counts as relaxed if no force is over 0.15 eV/Å. A learned potential proposes how the ions follow a strain or a field, and directions in which it slides are pinned. That can leave one cell's modulus a fifth too high. The moduli are Voigt's averages, an upper bound. Neighbours are counted within 0.4 Å of the sum of their covalent radii but not across four-membered rings, and their means are over the atoms. The mean bond length averages each kind of bond's median. The formation energy is from the elements' crystals and molecules, whose runs had their own cutoff and k-meshes, with no correction. The electrons' responses are plain r²SCAN's. The spectrum is our DFT code's, of independent electrons on a 2×2×2 mesh, with the empty bands raised by HSE06's shift. Tauc's line is fitted where α is 100,000 to 400,000 per cm. The index is at 1550 nm, from that spectrum alone. The index leaves out the defects' absorption, below the Tauc gap or under 0.25 eV in r²SCAN. A nearly gapless cell's index can be a fifth from the others'. The gap between a cell's HSE06 levels is left out where its gap at Γ in r²SCAN+rVV10 is under 0.25 eV, as such a cell may have a lower state with spin. In plain r²SCAN the mean gap of the cells whose HSE06 gaps are given is 0.54 eV at Γ, but 0.32 eV on the spectrum's mesh, so a gap at Γ can overstate a cell's band gap.", "check_against_measurements": {"summary": "Against measurements on chalcogenide films and glasses, this method's mean error, and its root-mean-square error in a change, were: density 3% low and 4% (32 cases, and 1 with no value); Young's modulus 14% low and 20% (32 cases); index 7% high and 11% (18 cases); dielectric constant κ 4% high and 24% (8 cases, and 2 with no value); Tauc gap 22% low and 29% (27 cases). Over amorphous materials of all sorts, they were 1% high and 2% for 50 bond lengths, and 1% high and 13% for 53 coordination numbers. Between like materials the Tauc gap did no better than predicting no change. There were too few cases to judge dielectric constant κ. No formation energy or thermal conductivity was compared. The check didn't have our DFT code's relaxation, spectra and levels, so the errors with those are untested.", "properties": {"density": {"bar": "met", "least_change_taken_as_resolved": "10%"}, "Young's modulus": {"bar": "missed, with an error in a change of 20%, against a bar of 13% and 44% for predicting no change", "least_change_taken_as_resolved": "22%"}, "refractive index": {"bar": "missed, with an error in a change of 11%, against a bar of 3.5% and 22% for predicting no change", "least_change_taken_as_resolved": "13%"}, "mean bond length": {"bar": "missed, with an error in a change of 2.7% among films, against a bar of 2% and 22% for predicting no change", "least_change_taken_as_resolved": "4%"}, "mean coordination number": {"bar": "missed, with an error in a change of 13% (15% among films), against a bar of 10% and 69% for predicting no change", "least_change_taken_as_resolved": "17%"}}, "failed": {"Tauc gap, between like materials": "an error in a change of 29%, against a bar of 9% and 24% for predicting no change"}}, "density_g_per_cm3": {"mean": 5.268, "standard_error": 0.027, "cells": 6}, "youngs_modulus_gpa": null, "refractive_index": {"mean": 4.175, "standard_error": 0.093, "cells": 6}, "tauc_gap_ev": {"mean": 0.646, "standard_error": 0.075, "cells": 6}, "mean_coordination": {"mean": 2.92, "standard_error": 0.019, "cells": 6}, "mean_bond_length_angstrom": {"mean": 2.608, "standard_error": 0.004, "cells": 6}, "formation_energy_ev_per_atom": {"mean": -0.063, "standard_error": 0.004, "cells": 6}, "reuss_lower_bound_on_youngs_modulus_gpa": null, "neighbours": {"Ge": {"Ge": {"number": 0.827, "median_distance_angstrom": 2.495}, "Sb": {"number": 0.967, "median_distance_angstrom": 2.7}, "Se": {"number": 2.027, "median_distance_angstrom": 2.413}}, "Sb": {"Ge": {"number": 0.69, "median_distance_angstrom": 2.7}, "Sb": {"number": 1.486, "median_distance_angstrom": 2.907}, "Se": {"number": 0.995, "median_distance_angstrom": 2.637}}, "Se": {"Ge": {"number": 1.267, "median_distance_angstrom": 2.413}, "Sb": {"number": 0.871, "median_distance_angstrom": 2.637}}}, "spectrum": {"note": "Near and below the gap it includes the defect states that so fast a quench leaves. There one cell's transition can dominate, and so coarse a mesh can exaggerate it. Points that those lowest transitions dominate are left out.", "photon_energy_ev": [0.1, 1.1, 1.6, 2.1, 2.6, 3.1, 3.6], "epsilon_2": [0.0, 5.921, 9.128, 12.14, 13.689, 14.333, 14.105]}, "each_cells_hse06_gap_between_levels_at_gamma_ev": [null, 0.957, 0.879, 0.651, 0.417, 0.849], "hse06_shift_of_the_spectrum_ev": 0.272, "each_cells_refractive_index": [4.487, 3.954, 4.099, 3.988, 4.193, 4.401], "notes_on_the_results": {"why_null": "Values of youngs_modulus_gpa and reuss_lower_bound_on_youngs_modulus_gpa that aren't known to be sound are left out.", "remarks": ["Cell 1 gave no response to a field. As VASP had left it, its gap in r²SCAN is under 0.25 eV, which is too narrow for a finite field.", "Cell 3 gave no response to a field. The electrons didn't reach self-consistency.", "Cell 4 gave no response to a field. As VASP had left it, its ε∞ was very uneven or far too large, as a level in the gap can make it, and is left out.", "HSE06's highest filled and lowest empty levels at Γ may be a defect's.", "HSE06's shift is how much further apart it puts the six levels on each side of the gap, on average, than r²SCAN does.", "Tauc's line is fitted to the cells' mean r²SCAN spectrum of independent electrons, raised by HSE06's shift, where α is 100,000 to 400,000 cm⁻¹.", "The cells that have a spectrum have a mean density of 5.268 g/cm³.", "These cells' mean spectrum absorbs at the index's wavelength (α is about 40,000 cm⁻¹), so that figure is the real part."]}, "run_times": ["melt and quench on a learned NEP in LAMMPS, and an anneal on PET-MAD-S 1.6, 6 runs (97 to 103 atoms): 1,069 to 1,158 s each on 4 vCPUs (AMD EPYC).", "r²SCAN+rVV10 relaxation in our DFT code, 6 runs (97 to 103 atoms): 98 to 250 s each on 8 vCPUs (AMD EPYC, Intel Xeon).", "r²SCAN optical spectrum and HSE06 levels in our DFT code, 6 runs (97 to 103 atoms): 119 to 205 s each on 16 vCPUs (AMD EPYC, Intel Xeon)."]}